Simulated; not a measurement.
{"property": "core-level binding energies and their shifts (XPS)", "surface": "bare NiSi(010), in the setting Pnma, whose b is the shortest axis", "species": "Zr(NMe2)4 (tetrakis(dimethylamido)zirconium), adsorbed whole. Its Zr is bonded to 1 Ni and 1 Si of the surface; 2 of its N are each bonded to 1 Si of the surface.", "structure_from": "r²SCAN+rVV10 in our DFT code relaxed it, after a search with a learned potential. It's the lowest structure found in which the adsorbate stays whole, and its reactions, which may lead lower, weren't searched for. In that functional it lies at -3.88 eV from the clean slab and the free adsorbate.", "series": ["Core levels after adsorption of compounds of Zr on bare NiSi(010), in the setting Pnma, whose b is the shortest axis, changing the ligands", "Core levels after adsorption of the compounds M(NMe2)4 on bare NiSi(010), in the setting Pnma, whose b is the shortest axis, changing the central atom M", "Core levels after adsorption of Zr(NMe2)4 on bare silicides and aluminides, changing the compound"], "slab": "The slab was cut from the bulk crystal, with 5 atomic layers. The lowest 2 are held at the bulk's places. Its pattern was then repeated in a wider cell. Here its cell has 80 Ni, 80 Si, Zr, 8 C, 4 N and 24 H in all, on 2.26 nm², which makes 0.44 of the added species per nm². This five-layer slab takes a (1×2) distortion of up to 0.5 Å, which is calculated and not a measured one, and an adsorbate can change it. The clean face is metastable, as a rearranged form of a slab of 80 atoms lies about 0.1 eV lower in r²SCAN+rVV10.", "definition": "A binding energy is the energy that takes one electron out of that atom's core shell, with the other electrons relaxed and the nuclei held, as in the main line of an X-ray photoelectron spectrum (XPS). It counts from the Fermi level. For a shift from a gas, the clean face's work function is added. A shift is this line less the other, so that a positive one is a higher binding energy. Its initial-state part is the change in the depth of the shell's Kohn–Sham level without a hole, and its final-state part is the rest, which is negative where the hole is better screened. Satellites, multiplets and vibrations are left out.", "method": "Plane-wave PAW DFT in VASP 6.6.1, in r²SCAN, RPBE and PBEsol, all on that one structure, with a cutoff of 450 eV, real-space projectors, Gaussian smearing of 0.15 eV, a shifted 2×2 mesh, and the Coulomb kernel cut off across the vacuum. The PAW files are Ni, Si_GW, Zr_sv, C, N_GW and H. Each energy is the difference of two self-consistent total energies, with and without the hole (ΔSCF). The hole is spherical and has no spin, and the rest of the core is frozen. The runs have no spin. The electron goes to the Fermi level. Our own classical correction, for a charge and its mirror image with the calculated dipole, takes out the repulsion of the hole's periodic images. Charges are Bader's, from critic2, and count the hole's own. They're only a rough guide to a shift, since a hole makes its atom's basin swell, and the border between two atoms of one element moves easily. So a species' gain of Bader electrons overstates what the hole draws from the slab, most of all where its atom is bonded to the surface. A bond here is a distance within about 0.4 Å of the sum of two covalent radii.", "scale": "The calculation gives only differences, so each functional is made to match one measured line of each element, which no shift depends on: Zr 3d5/2 at 178.8 eV from the Fermi level in zirconium (as given by the X-Ray Data Booklet); N 1s at 405.52 eV in NH3 gas (as given by Jana and Herbert, 2023); C 1s at 290.84 eV in CH4 gas (as given by Wang and Chong, 2025); Ni 2p3/2 at 852.8 eV from the Fermi level in NiAl (as given by Hsu et al., 1988); Si 2p3/2 at 107.1 eV in SiH4 gas (our estimate from the 107.3 eV that Ozaki et al., 2016 give for Si 2p, which we take for the doublet's centre).", "known_errors": "Our lab check was on faces of metals, clean and with atoms or small molecules. r²SCAN missed 19 measured shifts of the substrate's own top atoms by 0.07 eV on average, or 20% of their mean size (RPBE by 0.06 eV and PBEsol by 0.06 eV), and by 0.1 at most, and had the right sign in 15 of the 15 of 0.2 eV or more. It missed 34 binding energies by 0.20 eV on average, or 0.05% (RPBE by 0.26 eV and PBEsol by 0.27 eV), and by 0.7 at most. In a change of those from one species or surface to another it missed by 0.29 eV, or 23% of the changes' mean size. That met our own marks. It had no case like this one, with such a species on this sort of substrate, so these values' errors may be larger. A transition metal's own line in a compound is less sure: r²SCAN missed 6 measured shifts of Ti, Cr, Fe and Co between gases by 0.45 eV on average, or 18% (HSE06 by 0.30 eV). The scale of Zr and Ni is set in a metallic crystal, and carries over to other materials less well. On such scales r²SCAN's binding energies of gases were off from measurements by -0.1 to +0.1 eV for Sn, -1.2 to -0.3 eV for Ti, -1.1 to -0.3 eV for Cr, +0.3 to +0.4 eV for Fe and +0.2 to +0.9 eV for Co (at most 0.3%), and no other element was tested. A distance between such a line and another element's has that error too, and shifts between like compounds should be surer. On the molecules by which we chose the PAW files, r²SCAN's shifts differed on average from those of all-electron PySCF, whose whole core relaxes, by 0.05 eV for Zr (2%; 4 molecules; 0.05 eV in the final-state part alone), 0.04 eV for N (1%; 8 molecules; 0.02 eV in the final-state part alone), 0.05 eV for C (1%; 10 molecules; 0.03 eV in the final-state part alone), 0.08 eV for Ni (8%; 3 molecules; 0.23 eV in the final-state part alone) and 0.18 eV for Si (7%; 6 molecules; 0.11 eV in the final-state part alone). In tests on Al, Cu or Ru, a line moved by 0.02 eV on average and 0.07 at most with the holes twice as far apart, at the same coverage (6 holes, in PBEsol); by 0.01 eV on average and 0.02 at most with a finer k-mesh (6 holes, in PBEsol); by 0.04 eV on average and 0.14 at most with a cutoff of 600 eV and exact projectors (6 holes, in r²SCAN). At the top of a tall species the holes' distance moved one by 0.11 eV. No thicker slab of a metal was tested. No shift of a surface species from a free molecule was checked against measurements, and such a one also has the error of the face's vacuum level. The lines are for this coverage, and include the field of the species in the other cells. In three PBEsol tests outside metals, a quarter of the coverage moved a line by 0.14 to 0.37 eV, or 14 to 27% of the species' change to the vacuum level. A line also depends on its structure: bonds 0.02 Å shorter moved one molecule's Hf 4f by 0.22 eV.", "doubts_on_the_structure": ["It counts as whole, but has 2 Zr–N bonds stretched by over 18%, and so has gone part of the way to a reaction."], "substrate": {"about": "Its own lines are of a hole in a supercell of 96 atoms of the bulk crystal, at the slab's calculated lattice. The scales' crystals have lattices of their own, so even a pure metal's line can differ a little from the one that sets its scale.", "binding_energy_eV": {"Ni 2p3/2": {"r²SCAN": 853.74, "RPBE": 853.68, "PBEsol": 853.66}, "Si 2p3/2": {"r²SCAN": 99.57, "RPBE": 99.68, "PBEsol": 99.77}}, "clean_face's_work_function_eV": {"r²SCAN": 4.72, "RPBE": 4.54, "PBEsol": 4.73}, "work_function_with_the_species_in_r²SCAN_eV": 3.79}, "lines": [{"line": "Zr 3d5/2", "atom": "Zr1", "which_is": "Zr in Zr(NMe2)4, bonded to 4 N, and to Ni and Si of the surface", "atoms_like_it_with_itself": 1, "bond_lengths_ang": {"N": [2.06, 2.07, 2.43, 2.44], "surface Ni": [2.98], "surface Si": [3.01]}, "height_over_the_clean_face's_outermost_heavy_atom_ang": 2.2, "binding_energy_eV": {"r²SCAN": 180.58, "RPBE": 180.39, "PBEsol": 180.29}, "shifts": [{"from": "free Zr(NMe2)4's Zr bonded to 4 N", "eV": {"r²SCAN": 0.08, "RPBE": -0.1, "PBEsol": 0.09}, "initial-state_part_in_r²SCAN_eV": 2.67, "final-state_part_in_r²SCAN_eV": -2.59}], "in_r²SCAN": {"bader_charge_without_and_with_the_hole_e": [2.23, 1.9], "species'_gain_of_bader_electrons_with_the_hole": 1.04, "correction_for_the_hole's_images_already_included_eV": 0.0}}, {"line": "N 1s", "atom": "N2", "which_is": "N in Zr(NMe2)4, bonded to 2 C and Zr, and to Si of the surface", "atoms_like_it_with_itself": 2, "bond_lengths_ang": {"C": [1.47, 1.48], "Zr": [2.44], "surface Si": [1.84]}, "height_over_the_clean_face's_outermost_heavy_atom_ang": 1.9, "binding_energy_eV": {"r²SCAN": 399.02, "RPBE": 399.01, "PBEsol": 399.15}, "shifts": [{"from": "free Zr(NMe2)4's N bonded to 2 C and Zr", "eV": {"r²SCAN": 0.89, "RPBE": 0.76, "PBEsol": 0.87}, "initial-state_part_in_r²SCAN_eV": 2.84, "final-state_part_in_r²SCAN_eV": -1.95}], "in_r²SCAN": {"bader_charge_without_and_with_the_hole_e": [-1.53, -1.34], "species'_gain_of_bader_electrons_with_the_hole": 0.45, "correction_for_the_hole's_images_already_included_eV": -0.01}}, {"line": "C 1s", "atom": "C3", "which_is": "C in Zr(NMe2)4, bonded to 3 H and N", "atoms_like_it_with_itself": 8, "bond_lengths_ang": {"H": [1.09, 1.1, 1.1], "N": [1.46]}, "height_over_the_clean_face's_outermost_heavy_atom_ang": 4.9, "doubt": "The hole draws much of an electron from the slab, although it lies over 4 Å above the surface. That state may be weak in a spectrum, whose main line would then lie higher.", "binding_energy_eV": {"r²SCAN": 285.94, "RPBE": 285.94, "PBEsol": 285.92}, "shifts": [{"from": "free Zr(NMe2)4's C bonded to 3 H and N (the mean of 8 such atoms, at 290.89 eV in r²SCAN, which lie from 290.81 to 290.98)", "eV": {"r²SCAN": -0.23, "RPBE": -0.34, "PBEsol": -0.22}, "initial-state_part_in_r²SCAN_eV": 1.32, "final-state_part_in_r²SCAN_eV": -1.55}], "in_r²SCAN": {"bader_charge_without_and_with_the_hole_e": [0.35, -0.77], "species'_gain_of_bader_electrons_with_the_hole": 0.51, "range_of_the_like_atoms'_initial-state_shifts_from_this_one_eV": [-0.29, 0.15], "correction_for_the_hole's_images_already_included_eV": -0.1}}, {"line": "N 1s", "atom": "N4", "which_is": "N in Zr(NMe2)4, bonded to 2 C and Zr", "atoms_like_it_with_itself": 2, "bond_lengths_ang": {"C": [1.45, 1.46], "Zr": [2.06]}, "height_over_the_clean_face's_outermost_heavy_atom_ang": 3.5, "binding_energy_eV": {"r²SCAN": 397.98, "RPBE": 398.0, "PBEsol": 398.16}, "shifts": [{"from": "free Zr(NMe2)4's N bonded to 2 C and Zr", "eV": {"r²SCAN": -0.15, "RPBE": -0.25, "PBEsol": -0.12}, "initial-state_part_in_r²SCAN_eV": 1.71, "final-state_part_in_r²SCAN_eV": -1.86}], "in_r²SCAN": {"bader_charge_without_and_with_the_hole_e": [-1.27, -1.2], "species'_gain_of_bader_electrons_with_the_hole": 0.55, "correction_for_the_hole's_images_already_included_eV": -0.04}}, {"line": "Ni 2p3/2", "atom": "Ni5", "which_is": "surface Ni bonded to 4 Si, and to Zr of the species", "atoms_like_it_with_itself": 1, "bond_lengths_ang": {"Si": [2.21, 2.23, 2.24, 2.36], "species Zr": [2.98]}, "height_over_the_clean_face's_outermost_heavy_atom_ang": -0.1, "binding_energy_eV": {"r²SCAN": 853.11, "RPBE": 853.07, "PBEsol": 853.06}, "shifts": [{"from": "the substrate's own line", "eV": {"r²SCAN": -0.63, "RPBE": -0.6, "PBEsol": -0.6}, "initial-state_part_in_r²SCAN_eV": -0.74, "final-state_part_in_r²SCAN_eV": 0.11}], "in_r²SCAN": {"bader_charge_without_and_with_the_hole_e": [-0.7, -0.28], "correction_for_the_hole's_images_already_included_eV": 0.0}}, {"line": "Si 2p3/2", "atom": "Si6", "which_is": "surface Si bonded to 4 Ni and Si, and to N of the species", "atoms_like_it_with_itself": 2, "bond_lengths_ang": {"Ni": [2.27, 2.37, 2.4, 2.41], "Si": [2.47], "species N": [1.85]}, "height_over_the_clean_face's_outermost_heavy_atom_ang": 0.1, "binding_energy_eV": {"r²SCAN": 99.65, "RPBE": 99.73, "PBEsol": 99.83}, "shifts": [{"from": "the substrate's own line", "eV": {"r²SCAN": 0.09, "RPBE": 0.06, "PBEsol": 0.06}, "initial-state_part_in_r²SCAN_eV": -0.02, "final-state_part_in_r²SCAN_eV": 0.11}], "in_r²SCAN": {"bader_charge_without_and_with_the_hole_e": [0.86, 0.13], "range_of_the_like_atoms'_initial-state_shifts_from_this_one_eV": [0.0, 0.06], "correction_for_the_hole's_images_already_included_eV": 0.0}}, {"line": "Si 2p3/2", "atom": "Si7", "which_is": "surface Si bonded to 4 Ni and Si, and to Zr of the species", "atoms_like_it_with_itself": 1, "bond_lengths_ang": {"Ni": [2.27, 2.39, 2.41, 2.46], "Si": [2.49], "species Zr": [3.01]}, "height_over_the_clean_face's_outermost_heavy_atom_ang": 0.2, "binding_energy_eV": {"r²SCAN": 98.62, "RPBE": 98.78, "PBEsol": 98.95}, "shifts": [{"from": "the substrate's own line", "eV": {"r²SCAN": -0.95, "RPBE": -0.89, "PBEsol": -0.82}, "initial-state_part_in_r²SCAN_eV": -0.77, "final-state_part_in_r²SCAN_eV": -0.18}], "in_r²SCAN": {"bader_charge_without_and_with_the_hole_e": [0.0, -0.69], "correction_for_the_hole's_images_already_included_eV": 0.0}}], "agreement_of_the_functionals": {"shifts_whose_sign_they_agree_on": 5, "shifts_whose_sign_they_disagree_on": 0, "other_shifts_within_0.1_eV_of_zero_in_one_or_more": 2, "their_mean_span": "0.11 eV, or 25% of the shifts' mean size"}, "clean_face's_top_atoms'_binding_energies_in_r²SCAN_eV": ["Si bonded to 4 Ni and Si, 0.0 Å deep: 98.99", "Ni bonded to 4 Si, 0.0 Å deep: 852.90", "Si bonded to 5 Ni, 0.0 Å deep: 99.49", "Ni bonded to 5 Si, 0.1 Å deep: 852.82", "Ni bonded to 6 Si, 1.4 Å deep: 853.49", "Si bonded to 6 Ni and Si, 1.7 Å deep: 99.35", "Ni bonded to 6 Si, 2.0 Å deep: 853.55"], "structure": {"about": "In Å, with z along the outward normal. The atoms with lines are numbered, and the rest of the species and the slab's nearest atoms follow.", "cell_ang": [[15.057, 0.0, 0.0], [-1.294, 15.001, 0.0], [0.0, 0.0, 23.0]], "atoms": ["Zr1 0.00 0.00 0.00", "N2 -1.71 -1.73 -0.25", "C3 -1.41 0.28 2.73", "N4 1.18 -1.02 1.34", "Ni5 0.93 -1.67 -2.28", "Si6 2.14 1.78 -2.08", "Si7 -1.52 1.67 -1.99", "C 1.59 -0.58 2.66", "C 1.80 -2.31 1.06", "H 1.27 -1.29 3.44", "H 2.69 -0.52 2.72", "H 1.18 0.40 2.90", "H 2.89 -2.22 1.03", "H 1.48 -2.69 0.08", "H 1.54 -3.05 1.82", "C -1.88 2.19 1.43", "N -1.11 0.95 1.46", "H -1.68 2.78 2.33", "H -1.64 2.79 0.56", "H -2.96 1.98 1.40", "H -0.97 -0.72 2.77", "H -2.49 0.19 2.87", "H -1.03 0.86 3.58", "C 2.83 1.52 0.52", "N 1.61 1.79 -0.30", "C 1.10 3.10 0.15", "H 2.57 1.59 1.58", "H 3.61 2.27 0.31", "H 3.22 0.53 0.30", "H 0.76 3.03 1.19", "H 1.89 3.86 0.09", "H 0.26 3.42 -0.47", "C -1.47 -2.96 0.55", "C -3.01 -1.18 0.15", "H -0.54 -3.44 0.25", "H -1.42 -2.70 1.61", "H -2.29 -3.67 0.39", "H -3.01 -0.99 1.22", "H -3.22 -0.25 -0.38", "H -3.81 -1.91 -0.06", "Si -1.28 -1.96 -2.02", "Si 1.03 -3.14 -3.94", "Si 1.31 0.06 -3.64", "Ni -1.46 3.93 -2.20", "Ni 4.39 2.02 -2.25", "Si 3.07 -2.67 -2.32", "Ni 2.47 3.64 -3.50", "Ni -0.97 -0.11 -3.49", "Ni 0.30 2.17 -3.57", "Ni 3.19 -0.37 -2.36", "Ni -3.74 2.57 -2.27", "Si -3.16 0.76 -3.62", "Ni -4.87 0.23 -2.26", "Si -5.04 -1.98 -2.35", "Ni -0.21 -4.10 -2.34", "Si 1.91 5.51 -2.23", "Ni 0.58 -1.43 -5.40", "Si -2.83 3.84 -3.90", "Ni -2.47 -5.45 -2.23", "Si 4.46 0.63 -3.92", "Si 0.19 4.44 -3.64", "Si 1.76 2.11 -5.38", "Si -1.15 1.31 -5.36", "Ni -3.10 -1.56 -3.55"]}, "run_times": ["the ground state of a slab in VASP, in PBEsol and then RPBE and then r²SCAN (197 atoms): 2,741 s on 32 vCPUs (AMD EPYC).", "a core hole of a slab in VASP, in PBEsol and then RPBE and then r²SCAN, 7 runs (197 atoms): 2,244 to 4,053 s each on 32 vCPUs (AMD EPYC, Intel Xeon)."]}